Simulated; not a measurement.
{"formula": "La3Pt7B2", "space_group": "R-3m", "property": "Bader charges", "method": {"name": "r²SCAN, with Bader's analysis of the density", "program": "our DFT code", "known_error": "In our tests on over 100 crystals, our DFT code's and VASP's mean charges of an element differed by 0.01 e in the median, and by about 0.3 e at most, in perchlorates, where our DFT code's match a calculation with all the electrons."}, "notes": ["Sites are numbered by element in the order of the structure's list, and are given only where an element's atoms differ by 0.05 e or more.", "A Bader charge is not an oxidation state: in a salt it's usually smaller, and in an alloy it also counts how the atoms share the space.", "Our own script averages the atoms' charges, and gives any maximum of the density on a bond between two like atoms of a non-metal or metalloid to those atoms.", "Electrons between the atoms, as in an electride, count as an atom's unless the density has a maximum there.", "The values leave out spin–orbit coupling."], "values": {"mean_charges_e": {"La": 1.55, "Pt": -0.74, "B": 0.27}, "charges_of_unlike_sites_e": {"La1": 1.63, "La2": 1.51, "Pt1": -0.86, "Pt2": -0.72}, "mean_basin_volumes_Å3": {"La": 19.6, "Pt": 19.6, "B": 6.6}}, "structure": {"cell": {"a": 5.575, "c": 23.289}, "sites": [["La", "3a", 0, 0, 0], ["La", "6c", 0, 0, 0.1451], ["Pt", "3b", 0, 0, 0.5], ["Pt", "18h", 0.1661, 0.8339, 0.3992], ["B", "6c", 0, 0, 0.3306]], "relaxed_in": "r²SCAN", "starting_structure": "a calculated one from the Alexandria database"}, "ground_state": {"method": "r²SCAN", "program": "our DFT code", "energy_above_hull_meV_per_atom": 70, "magnetic_order": "none"}, "run_times": {"this_property": ["Our DFT code, r²SCAN single point with Bader charges (12 atoms, 500 k-points): 43 s on 4 vCPUs (Intel Xeon)."]}}